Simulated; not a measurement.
{"formula": "CuRu2O6", "space_group": "C2", "property": "Mössbauer parameters", "of": {"nucleus": "99Ru"}, "method": {"name": "r²SCAN", "program": "dft", "known_error": "In our tests its isomer shifts missed 11 measured ones by 0.06 mm/s on average, of a range of 1.9."}, "notes": ["The hyperfine field rests on the calculated magnetic order, leaves out its orbital and dipolar parts, which can be as large, and isn't given as a value. In our tests on two oxides, with parallel spins, it was 0.9 and 2.9 times the measured one.", "The isomer shift is against Ru metal, from the density at the nucleus by a straight line that is fitted to the measured shifts of 11 sites. Four of those are complex ions, which we calculated in salts of our own choice. We haven't compared this nucleus's calculated couplings with measured ones.", "The gradients are those of the magnetic state, whose order, uneven filling of the orbitals or slight distortion can give a site a gradient or an asymmetry that the structure's symmetry forbids.", "The gradient at Ru depends on how its open d shell is filled, which spin–orbit coupling, left out here, can change. In our tests on four salts of Fe with nearly degenerate d orbitals, the splittings were mostly 1.6 to 3 times too large.", "Where the asymmetry is near 1, the signs and Vzz's axis say little.", "The remaining notes are on the crystal's structure and ground state.", "r²SCAN+U can choose the wrong magnetic order, or give one to a crystal that really has none.", "With a U, an order of the d orbitals can distort a crystal far more than it really does."], "caution": "The crystal's structure or ground state is in some doubt; see the notes after the results.", "structure": {"cell": {"a": 14.733, "b": 8.524, "c": 4.336, "beta": 90.57}, "sites": [["Cu", "2a", 0, 0, 0], ["Cu", "4c", 0.1659, 0.5042, 0.5009], ["Ru", "2a", 0, 0.6538, 0], ["Ru", "2b", 0, 0.3219, 0.5], ["Ru", "4c", 0.16, 0.8447, 0.5026], ["Ru", "4c", 0.1718, 0.1794, 0.9944], ["O", "4c", 0.0513, 0.4952, 0.7523], ["O", "4c", 0.0553, 0.8244, 0.7513], ["O", "4c", 0.0599, 0.1725, 0.7504], ["O", "4c", 0.1078, 0.3261, 0.2481], ["O", "4c", 0.1106, 0.6692, 0.2565], ["O", "4c", 0.1119, 0.0062, 0.2346], ["O", "4c", 0.2164, 0.0111, 0.7393], ["O", "4c", 0.2223, 0.6881, 0.7539], ["O", "4c", 0.2258, 0.3432, 0.7434]], "relaxed_in": "r²SCAN+U (U = 3 eV on Cu)", "starting_structure": "a calculated one from the Alexandria database"}, "values": {"sites": {"Ru1": {"isomer_shift_mm_per_s": -0.05, "quadrupole_coupling_mm_per_s": 0.26, "Vzz_1e21_V_per_m2": 3.36, "asymmetry": 0.6, "Vzz_axis": "at 81° to its shortest bond (to O)", "contact_hyperfine_field_T": null}, "Ru2": {"isomer_shift_mm_per_s": -0.03, "quadrupole_coupling_mm_per_s": -0.2, "Vzz_1e21_V_per_m2": -2.55, "asymmetry": 0.63, "Vzz_axis": "at 68° to its shortest bond (to O)", "contact_hyperfine_field_T": null}, "Ru3": {"isomer_shift_mm_per_s": -0.05, "quadrupole_coupling_mm_per_s": -0.25, "Vzz_1e21_V_per_m2": -3.2, "asymmetry": 0.89, "Vzz_axis": "at 65° to its shortest bond (to O)", "contact_hyperfine_field_T": null}, "Ru4": {"isomer_shift_mm_per_s": -0.04, "quadrupole_coupling_mm_per_s": -0.35, "Vzz_1e21_V_per_m2": -4.46, "asymmetry": 0.58, "Vzz_axis": "at 18° to its shortest bond (to O)", "contact_hyperfine_field_T": null}}, "mean_isomer_shift_mm_per_s": -0.05}, "ground_state": {"method": "r²SCAN+U", "program": "dft", "energy_above_hull_meV_per_atom": 23, "magnetic_order": "ferrimagnetic", "kind_of_order_is_decided_in_this_method": false}, "notes_on_the_results": {"notes": ["The parameters are for atoms at rest. Velocities are for the γ ray of 89.4 keV. They are calculated without the U, on the structure and in the magnetic order that r²SCAN+U gave. The coupling is eQVzz, for the excited level's tabulated quadrupole moment Q of +231 mb (Stone, IAEA, INDC(NDS)-0833, 2021). A site's number counts its element's sites in the structure's order.", "At Ru1 the calculation gives a contact hyperfine field of +34.2 T, counted as positive along the crystal's net spin moment.", "At Ru2 the calculation gives a contact hyperfine field of −32.3 T, counted as positive along the crystal's net spin moment.", "At Ru3 the calculation gives a contact hyperfine field of −34.4 T, counted as positive along the crystal's net spin moment.", "At Ru4 the calculation gives a contact hyperfine field of +31.8 T, counted as positive along the crystal's net spin moment.", "By Löwdin's projections, Ru1's d orbitals hold 6.06 electrons, and dxy + dx²−y² − (dxz + dyz)/2 − dz² is +0.04, with z along the axis of Vzz; Ru3's d orbitals hold 6.08 electrons, and dxy + dx²−y² − (dxz + dyz)/2 − dz² is −0.05, with z along the axis of Vzz; Ru4's d orbitals hold 6.07 electrons, and dxy + dx²−y² − (dxz + dyz)/2 − dz² is −0.04, with z along the axis of Vzz. These counts move charge from anions to cations, so they compare only between sites with like neighbours, and to about 0.03 electron. A positive imbalance makes Vzz more positive, but uneven p orbitals, which aren't counted, often outweigh it.", "The remaining notes are on the crystal's structure and ground state.", "The crystal's relaxation began in space group P321 with 27 atoms in the primitive cell, and didn't keep that symmetry.", "Another structure of this formula, one built by analogy with a form of MgRu₂O₆, in space group P4_2/mnm, lies 17 meV per atom below the crystal.", "The magnetic order is undecided, since the lowest states are too close to rank with confidence.", "The electrons with a U may settle in several states, and this is the lowest that a search found in this cell.", "The crystal comes out as a metal with its U, which suits insulators: a U favours moments, and an order of charges or orbitals that would open a gap can be missed.", "The ground state leaves out spin–orbit coupling, which is strong on Ru, and can change or remove the moments, and with them the order and any gap."]}, "run_times": {"this_property": ["r²SCAN single point (27 atoms, 32 k-points, spin-polarised): 1.7 min on 4 vCPUs (AMD EPYC).", "r²SCAN single point, 2 runs (27 atoms, 336 k-points, spin-polarised): 4.8 to 5.9 min each on 16 vCPUs (AMD EPYC).", "r²SCAN single point with electric field gradients, 2 runs (27 atoms, spin-polarised): 2.2 min (180 k-points) and 4.6 min (360 k-points) on 16 vCPUs (AMD EPYC).", "Together these used 4.8 vCPU-hours."]}}